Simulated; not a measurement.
{"formula": "Y8Pd24Al", "space_group": "Pm-3m", "property": "orbital make-up of the electronic states", "method": {"name": "r²SCAN, with Löwdin's projections of the states", "program": "our DFT code", "known_error": "In our tests on 61 crystals, our DFT code and VASP agreed within 0.05 eV on a centre and 1 point on a share nine times in ten, but another choice of orbitals often changes a share by 10 to 60% of itself, and typically moves a centre by 0.1 eV, or by 0.3 for an early metal's d and 0.7 for a metal's p."}, "notes": ["Our DFT code projects the states on free atoms' orbitals, made orthogonal by Löwdin's method, and our own script averages over energy, so counts and shares are approximate.", "A shell's centre is the mean energy of the middle 80% of its filled states, over all its element's atoms, and its marks are the means around their 10% and 90% points. Its count includes its share of the bonds, so a formally empty shell has one too.", "Energies are from the Fermi level, and states are counted down to −12 eV, or −17 for Y 4d and Al 3p. A shell may have gaps between its marks, so its centre is a mean and needn't be a level. Weight in a distant band can pull a mark far out, and the centre too.", "Densities of states are of both spins, and are converged to about 5%, except beside narrow peaks and in dips. Those at the Fermi level are averaged over about 0.1 eV, so beside a steep edge they take in its tail.", "The d shell of Y is wide enough to take in part of the neighbours' states, so its weight in the filled states and at the Fermi level can be too high."], "caution": "Some of these results are doubtful; see the notes after them.", "structure": {"cell": {"a": 8.284}, "sites": [["Y", "8g", 0.2517, 0.2517, 0.2517], ["Pd", "6e", 0.29, 0, 0], ["Pd", "6f", 0.253, 0.5, 0.5], ["Pd", "12h", 0.26, 0.5, 0], ["Al", "1a", 0, 0, 0]], "relaxed_in": "r²SCAN", "starting_structure": "a calculated one from the Materials Cloud three-dimensional crystals database, as copied in the data set Massive Atomic Diversity"}, "values": {"filled_shells": {"Y 4d": {"electrons_per_atom": 1.9, "centre_eV": -2.79, "lower_mark_eV": -4.5, "upper_mark_eV": -0.5}, "Pd 4d": {"electrons_per_atom": 9.3, "centre_eV": -2.75, "lower_mark_eV": -4.3, "upper_mark_eV": -1.1}, "Al 3p": {"electrons_per_atom": 2.1, "centre_eV": -3.33, "lower_mark_eV": -5.0, "upper_mark_eV": -0.6}}, "states_at_the_fermi_level_per_eV_per_atom": 0.2, "mean_states_per_eV_per_atom_in_ranges_from_the_fermi_level": {"−1.5 to 0 eV": 0.89, "−0.3 to 0 eV": 0.3, "0 to 0.3 eV": 0.15, "0 to 1.5 eV": 0.17}, "shares_at_the_fermi_level_percent": {"Y 4d": 32, "Pd 4d": 22, "Al 3p": 4, "the rest": 42}, "states_at_the_fermi_level_per_eV_per_atom_of_its_element": {"Y 4d": 0.26, "Pd 4d": 0.058, "Al 3p": 0.26}}, "ground_state": {"method": "r²SCAN", "program": "our DFT code", "energy_above_hull_meV_per_atom": 0, "magnetic_order": "none"}, "notes_on_the_results": {"notes": ["Within 1.5 eV of the Fermi level the density of states, per eV and atom and averaged over about 0.1 eV, is highest (1.59) at −1.45 eV. Within 1.5 eV of the Fermi level it is lowest (0.065) at +0.60 eV.", "The rest of the states lies in shells that aren't named, such as most elements' outer s, or in no orbital, as between the atoms. At the Fermi level it is so large that the named shells are a poor description. Most metals' empty p shells aren't projected on, so their neighbours' counts and shares take in part of that weight."]}, "run_times": {"this_property": ["Our DFT code, r²SCAN single point with density of states (33 atoms, 5×5×5 k-mesh, 8×8×8 k-mesh for the density of states): 65 s on 16 vCPUs (AMD EPYC)."]}}